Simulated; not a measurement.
{"formula": "Pd6PtZn2", "space_group": "P4_2/mnm", "property": "relaxed structure and formation energy", "method": {"name": "r²SCAN", "program": "dft", "known_error": "On alloys and other crystals with few anions or none in our tests, it missed measured formation enthalpies by 0.05 eV per atom and volumes by 1.5% on average. Its competing phases and elements may have used any of our builds. Put on one zero, their energies agreed within 0.13 meV per atom in nine of ten, but about one magnetic run in fifty ended in another state."}, "notes": ["A learned potential took the relaxation's first steps, and DFT finished it. No distortion of lower symmetry was looked for, except any that an order of spins or orbitals brings, so the crystal may be unstable against one.", "The values with spin–orbit coupling rest on a further run, with no atom moved and the spins started along c. All the others leave it out.", "The hull is built from a list of measured and predicted phases of these elements, in the same method. Most of those were relaxed by a learned potential and then loosely by DFT, which in a few left the potential's cell as it was.", "In our tests the cohesive energies of 22 transition metals missed by 0.4 eV per atom on average, and a compound carries its elements' errors in proportion.", "The states at the Fermi level are averaged over about 0.1 eV.", "A label such as Pd1 counts that element's sites, in the structure's order.", "The formation energy is relative to fcc Pd (ferromagnetic in r²SCAN, unlike the real metal; the moments lower that metal by about 10 meV per Pd atom), fcc Pt and hcp Zn.", "Our list of phases has no other structure of this formula, so none was compared."], "caution": "Some of these results are doubtful; see the notes after them.", "structure": {"cell": {"a": 8.169, "c": 3.943}, "sites": [["Pd", "4f", 0.3352, 0.3352, 0], ["Pd", "8i", 0.0017, 0.6684, 0], ["Pt", "2a", 0, 0, 0], ["Zn", "4g", 0.333, 0.667, 0]], "relaxed_in": "r²SCAN", "before_relaxation": {"source": "a calculated one from the Alexandria database", "space_group": "P4_2/mnm", "cell": {"a": 8.226, "c": 4.008}, "sites": [["Pd", "4f", 0.3365, 0.3365, 0], ["Pd", "8i", 0.0005, 0.6681, 0], ["Pt", "2a", 0, 0, 0], ["Zn", "4g", 0.3321, 0.6679, 0]]}}, "values": {"formation_energy_eV_per_atom": -0.315, "energy_above_hull_meV_per_atom": 18, "cohesive_energy_eV_per_atom": 4.01, "band_gap_eV": 0.0, "states_at_fermi_level_per_eV_per_atom": 0.88, "unenhanced_sommerfeld_coefficient_mJ_per_K2_per_mol_of_atoms": 2.07, "density_g_per_cm3": 12.17, "volume_Å3_per_atom": 14.62, "magnetic_order": "ferromagnetic", "kind_of_order_is_decided_in_this_method": false, "net_moment_μB_per_formula_unit": 0.65, "formation_energy_with_spin_orbit_eV_per_atom": -0.311, "band_gap_with_spin_orbit_eV": 0.0, "states_at_fermi_level_with_spin_orbit_per_eV_per_atom": 0.97, "dimensions_of_bonding": 3, "is_polar": false, "nearest_neighbours_Å": {"Pd–Pt": 2.71, "Pd–Zn": 2.71}, "neighbours": {"Pd1": "4 Zn (2 at 2.71 and 2 at 2.77 Å), 2 Pt at 2.74 Å and 6 Pd (4 at 2.74 and 2 at 2.75 Å) [cuboctahedron]", "Pd2": "3 Zn (1 at 2.71 and 2 at 2.76 Å), 1 Pt at 2.71 Å and 8 Pd (2 at 2.74, 2 at 2.75 and 4 at 2.77 Å) [cuboctahedron]", "Pt": "8 Pd (4 at 2.71 and 4 at 2.74 Å) and 4 Zn at 2.76 Å [cuboctahedron]", "Zn": "10 Pd (4 at 2.71, 4 at 2.76 and 2 at 2.77 Å) and 2 Pt at 2.76 Å [cuboctahedron]"}, "shortest_distances_of_other_pairs_Å": {"Zn–Zn": 3.86, "Pt–Pt": 3.94}, "lowest_mixture_of_other_formulas": [{"formula": "Pd2Zn", "space_group": "Pnma", "share_of_atoms": 0.444, "formation_energy_eV_per_atom": -0.48, "structure_is_from": "the Materials Project"}, {"formula": "Pd6PtZn", "space_group": "Fm-3m", "share_of_atoms": 0.444, "formation_energy_eV_per_atom": -0.2, "structure_is_by_analogy": true}, {"formula": "Pd2Pt3Zn", "space_group": "Fddd", "share_of_atoms": 0.111, "formation_energy_eV_per_atom": -0.274, "structure_is_by_analogy": true}], "energy_above_that_mixture_meV_per_atom": 18}, "notes_on_the_results": {"notes": ["The relaxed crystal is itself among the listed phases, one from Alexandria.", "The magnetic order is undecided, since the lowest states are too close to rank with confidence. DFT often gives a metal weak moments that the real one lacks, so this one's may not be real."]}, "run_times": {"relaxation_and_ground_state": ["The learned potential PET-MAD, first guess at the structure, which DFT may not use (18 atoms): 10 s on 4 vCPUs (AMD EPYC).", "r²SCAN single point, 12 runs (18 atoms): from 15 s (108 k-points, light settings) to 1.9 min (108 k-points, spin-polarised, light settings) on 4 vCPUs, summing to 10 min.", "r²SCAN relaxation (18 atoms, 160 k-points, spin-polarised, 5 steps): 88 s on 4 vCPUs (Intel Xeon 6975P-C).", "r²SCAN relaxation (18 atoms, 350 k-points, 4 steps): 25 s on 16 vCPUs (Intel Xeon).", "r²SCAN single point with band energies (18 atoms, 350 k-points, bands at 109 k-points, spin-polarised): 1.8 min on 4 vCPUs (AMD EPYC 9R45).", "r²SCAN single point with density of states (18 atoms, 108 k-points, 864-point k-mesh for the density of states, spin-polarised): 1.7 min on 4 vCPUs (Intel Xeon 6975P-C).", "r²SCAN+SOC single point with density of states (18 atoms, 108 k-points, 864-point k-mesh for the density of states): 70 s on 16 vCPUs (AMD EPYC).", "Together these used 86 vCPU-minutes."]}}